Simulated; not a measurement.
{"step": "CH3NC(CH3)NC* + O* → CH2NC(CH3)NC* + OH*", "face": "Rh(111)", "about": "Part of a network of reactions for the thermal atomic layer deposition of Rh on itself. The slab was cut from the crystal at rev-vdW-DF2's lattice (a = 3.811 Å), and is 6.6 Å thick, with its lowest 50% of atoms held. In rev-vdW-DF2's tests of this slab with Cl, CO and an adatom, a finer k-mesh than the energies' moved an energy of adsorption by up to 0.01 eV (0.6%), a wider cell (where the site was the same) by 0.04 eV (2.1%), and more held layers by 0.06 eV (3.0%), where the percentages are of those energies' mean size. The clean slab has no moment in rev-vdW-DF2, but r²SCAN+rVV10 has a magnetic state that is 3 meV an atom lower, which isn't used.", "method": "Plane-wave PAW DFT in our DFT code. rev-vdW-DF2 made the structures and vibrations, from starts that learned potentials proposed, and r²SCAN+rVV10, optB88-vdW and RPBE are single points on those structures. optB88-vdW is close kin to rev-vdW-DF2, so their agreement shows little, and RPBE has no dispersion, so it binds large fragments too weakly. A star marks what is adsorbed. Each fragment is alone in its cell on a clean face, where a film that grows is crowded and rough. Energies are electronic, with no zero-point energy unless they say so. The slab is Rh64, with its lowest 32 atoms held, in a cell of 1.01 nm² by 25 Å, with a dipole correction. Its k-mesh is 2×2 shifted for structures and 3×3 shifted for energies, which are extrapolated from a Gaussian smearing of 0.2 eV. Each energy had a search for lower electronic states. rev-vdW-DF2's also tested for a magnet, and the other methods have spin only where it found one. Wavenumbers are with the slab held still, so by the reduced mass the stretch of a bond to one of its atoms is too low, by up to about half where that atom is much the lighter. Reactants and products are each at their lowest found, and apart, from runs that aren't among those timed here. Atoms count as bonded within 1.22 times the sum of their covalent radii plus 0.1 Å, and hollows of different stacking aren't told apart.", "search": "The learned potential PET-MAD began 18 scans and 40 guesses with the bonds half made, and refined the lowest, which it also tried at 24 other places. Another learned potential climbed from 32 copies of the lowest tops. DFT tried 3 of the lowest paths, and a lower one may exist. Moves between sites and conformers are taken to be faster than the step. One calculator jumped between all these structures, which is the likely cause of any warning on its trajectory's energy.", "known_errors": ["Against 15 barriers of small molecules on Ru, Rh, Ir and NiAl, derived from measurements (three are those of functionals that match molecular beams, one of them RPBE), the mean absolute error was 0.41 eV (46% of the mean size) in rev-vdW-DF2, 0.50 (55%) in r²SCAN+rVV10, 0.35 (39%) in optB88-vdW and 0.16 (18%) in RPBE. On average rev-vdW-DF2 put the 7 from the gas 0.56 eV (77%) too low, the 5 splittings on the surface 0.29 eV (31%) too low and the 3 recombinations 0.28 eV (22%) too high. In rev-vdW-DF2, 29 differences between them of over 0.2 eV (0.87 on average) were 58% off, and 86% had the right sign. So rev-vdW-DF2 missed our pass mark (0.2 eV and 25%, with differences under 50% off and 85% right in sign). RPBE met it. Trends between faces are barely tested. No measured case had a halogen, a precursor or a large ligand, or was on Mo or a silicide.", "A random 162 steps were searched again on PET-MAD alone, about three times as hard and from another seed. In rev-vdW-DF2 its top was over 0.1 eV lower (about 14% of a typical barrier) in 24, and that much higher in 11. Only 10 of the lower ones were converged saddles that lead to the products, and those were at most 0.5 eV lower.", "As a test of the program alone, VASP made r²SCAN+rVV10 single points on the same structures for 1099 steps of smaller fragments without spin. Its barriers differed from our DFT code's by a mean 0.004 eV (0.6% of their mean size), and by at most 0.03."], "outcome": "The top is a saddle that was converged on DFT's forces, with a negative curvature along its mode. DFT relaxations from its two sides gave the structures before and after it. Those could stop at 0.05 eV/Å, so either may be a shelf and no true minimum.", "top_above_the_reactants_eV": {"rev-vdW-DF2": 1.3, "r²SCAN+rVV10": 1.32, "optB88-vdW": 1.42, "RPBE": 1.47, "range": "0.17 eV, 12% of their mean size (0.12 eV without RPBE)"}, "reaction_energy_eV": {"rev-vdW-DF2": 0.09, "r²SCAN+rVV10": 0.0, "optB88-vdW": 0.17, "RPBE": 0.28, "range": "0.28 eV, 207% of their mean size (0.17 eV without RPBE)", "signs": "too near zero to tell"}, "rates": {"about": "By transition-state theory, at kT/h over the highest in free energy of the top and the two sides, with no tunnelling, diffusion or count of equivalent paths. Where two fragments meet, a constant is per site, and is to be multiplied by both coverages. The adsorbate's atoms vibrate harmonically on a rigid slab, with imaginary modes and those under 50 cm⁻¹ raised to that, which understates the entropy of what is loosely bound.", "°C": [200, 300, 400], "forward": {"rev-vdW-DF2_zero_point_change_to_the_top_eV": -0.17, "rev-vdW-DF2_prefactor_over_the_top_at_300_°C_per_s": "1.6e+12", "log10_rate_constant_per_s": {"rev-vdW-DF2": [0.1, 2.3, 3.8], "r²SCAN+rVV10": [-0.1, 2.1, 3.6], "optB88-vdW": [-1.1, 1.2, 2.9], "RPBE": [-1.7, 0.7, 2.5], "range": [1.8, 1.6, 1.3], "range_without_RPBE": [1.2, 1.1, 0.9]}}, "backward": {"rev-vdW-DF2_zero_point_change_to_the_top_eV": -0.13, "rev-vdW-DF2_prefactor_over_the_top_at_300_°C_per_s": "3.6e+12", "log10_rate_constant_per_s": {"rev-vdW-DF2": [1.0, 3.0, 4.4], "r²SCAN+rVV10": [-0.1, 2.1, 3.7], "optB88-vdW": [0.6, 2.7, 4.2], "RPBE": [1.2, 3.2, 4.6], "range": [1.3, 1.1, 0.9], "range_without_RPBE": [1.1, 0.9, 0.7]}}}, "in_rev-vdW-DF2": {"apart": {"CH3NC(CH3)NC*": "C to 3 Rh; N to 1 Rh", "O*": "O to 3 Rh", "CH2NC(CH3)NC*": "C to 3 Rh; N to 1 Rh; C to 1 Rh", "OH*": "O to 3 Rh"}, "along_the_path": {"before": {"eV_against_the_top_on_the_structures_mesh": -1.25, "parting_C9–H12_Å": 1.12, "forming_H12–O13_Å": 3.14, "bonded": "C to 3 Rh; N to 1 Rh; O to 3 Rh"}, "top": {"eV_against_the_top_on_the_structures_mesh": 0.0, "parting_C9–H12_Å": 1.39, "forming_H12–O13_Å": 1.31, "bonded": "C to 3 Rh; N to 1 Rh; C to 1 Rh; O to 2 Rh"}, "after": {"eV_against_the_top_on_the_structures_mesh": -1.15, "parting_C9–H12_Å": 3.48, "forming_H12–O13_Å": 0.97, "bonded": "C to 3 Rh; N to 1 Rh; C to 1 Rh; O to 3 Rh"}}, "at_the_top": {"bonds_to_the_slab_Å": {"C1–Rh(s)": [1.96, 2.02, 2.09], "N8–Rh(s)": [2.03], "C9–Rh(s)": [2.32], "O13–Rh(s)": [2.01, 2.02]}, "own_bonds_Å": {"C1–N2": 1.31, "N2–C3": 1.34, "C3–C4": 1.49, "C3–N8": 1.34, "N8–C9": 1.43, "C9–H12": 1.39}, "bader_charge_e": -1.06, "bader_charges_e": {"C1": 0.28, "N2": -1.15, "C3": 1.01, "C4": 0.03, "N8": -1.06, "C9": 0.09, "O13": -0.85}, "work_function_eV": {"clean": 5.43, "with_it": 4.65}, "d_band_centre_of_the_bonded_atoms_when_clean_eV": -1.77, "largest_move_of_a_slab_atom_Å": 0.22, "wavenumbers_cm-1": "1543i 63 118 131 153 203 240 266 294 317 334 391 415 461 481 527 566 616 675 841 969 1010 1015 1059 1123 1189 1279 1323 1342 1360 1421 1426 1430 1439 2872 2907 2951 2998 3070", "structure_Å": "C1 0.00 0.00 1.33; N2 0.02 -0.18 2.63; C3 0.92 -1.09 3.04; C4 0.96 -1.53 4.47; H5 1.96 -1.38 4.90; H6 0.73 -2.60 4.54; H7 0.23 -0.96 5.05; N8 1.73 -1.60 2.12; C9 2.60 -2.73 2.33; H10 3.20 -2.64 3.26; H11 2.05 -3.69 2.40; H12 3.85 -2.50 1.77; O13 5.01 -1.94 1.50; Rh(s) 1.49 -0.94 0.21; Rh(s) 0.10 1.50 0.07; Rh(s) -1.28 -0.90 0.06; Rh(s) 2.80 -3.26 0.08; Rh(s) 4.19 -0.85 0.02; Rh(s) 5.52 -3.24 0.05"}}, "run_times": ["a search for a fragment's poses with the learned potential PET-MAD (76 atoms): 562 s on 16 vCPUs (AMD EPYC).", "a search for a step's saddles with the learned potential PET-MAD (77 atoms): 1,351 s on 16 vCPUs (AMD EPYC).", "rev-vdW-DF2 search for a saddle and its ends in our DFT code, with the learned potential PET-MAD choosing the steps (77 atoms): 801 s on 16 vCPUs (AMD EPYC).", "rev-vdW-DF2 relaxation of a slab in our DFT code (64 atoms): 27 s on 16 vCPUs (AMD EPYC).", "rev-vdW-DF2 single point on a slab in our DFT code, with a search for lower electronic states, 3 runs (64 to 77 atoms): 18 to 417 s each on 16 vCPUs (AMD EPYC, Intel Xeon).", "r²SCAN+rVV10 single point on a slab in our DFT code, with a search for lower electronic states, 2 runs (64 to 77 atoms): 101 to 157 s each on 16 vCPUs (AMD EPYC).", "optB88-vdW single point on a slab in our DFT code, with a search for lower electronic states, 2 runs (64 to 77 atoms): 40 to 58 s each on 16 vCPUs (AMD EPYC).", "RPBE single point on a slab in our DFT code, with a search for lower electronic states, 2 runs (64 to 77 atoms): 29 to 41 s each on 16 vCPUs (AMD EPYC).", "searches for saddles and their ends with a learned potential, and not DFT (77 atoms): 12 s on one shared H100.", "rev-vdW-DF2 force constants of an adsorbate by finite differences in our DFT code, 3 runs (77 atoms): 337 to 610 s each on 16 vCPUs (AMD EPYC)."]}